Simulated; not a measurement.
{"formula": "K2VS2F", "space_group": "P-3m1", "property": "band gap", "method": {"name": "HSE06, without phonons or spin–orbit coupling", "program": "dft", "known_error": "In our tests on 44 magnetic insulators of 3d metals, HSE06 missed the measured gap, mostly an edge of absorption, by 0.7 eV on average, and was usually too wide."}, "notes": ["The least direct gap is taken within one spin.", "HSE06's band edges were sought on its k-mesh, at points where the ground state's bands lie at or near their edges, and where its own levels pointed to a narrower gap. So a place that symmetry doesn't fix is usually taken from those bands, and is only rough.", "HSE06 can hold up moments and open a false gap in a compound that is really a metal, as many with one d electron or a mixed valence are.", "Coordinates of k are in the reciprocal axes of the conventional cell.", "The remaining notes are on the crystal's structure and ground state.", "r²SCAN can choose the wrong magnetic order, or give one to a crystal that really has none."], "caution": "The crystal's structure or ground state is in some doubt; see the notes after the results.", "structure": {"cell": {"a": 3.693, "c": 20.429}, "sites": [["K", "1a", 0, 0, 0], ["K", "1b", 0, 0, 0.5], ["K", "2d", "1/3", "2/3", 0.1534], ["V", "2d", "1/3", "2/3", 0.6733], ["S", "2c", 0, 0, 0.2637], ["S", "2d", "1/3", "2/3", 0.3896], ["F", "2d", "1/3", "2/3", 0.9234]], "relaxed_in": "r²SCAN", "starting_structure": "a calculated one, made by putting other elements into a structure from the Materials Project or the Crystallography Open Database and relaxing it with the learned potential PET-OMat"}, "values": {"band_gap_eV": 1.66, "gap_type": "indirect", "valence_top_at": "near k = (0, 0.11, 0.42)", "conduction_bottom_at": "M", "least_direct_gap_eV": 2.16, "least_direct_gap_at": "near k = (0.17, 0, 0)"}, "ground_state": {"method": "r²SCAN", "program": "dft", "energy_above_hull_meV_per_atom": 34, "band_gap_eV": 0.09, "magnetic_order": "ferromagnetic", "kind_of_order_is_decided_in_this_method": false}, "notes_on_the_results": {"notes": ["Both edges belong to the majority spin.", "The remaining notes are on the crystal's structure and ground state.", "The magnetic order is undecided, since the lowest states are too close to rank with confidence.", "A distortion to a lower symmetry strains the crystal by up to 2.4% and shifts atoms by up to 0.02 Å, which is averaged out in the structure that is given."]}, "run_times": {"this_property": ["HSE06 single point with band energies, 2 runs (12 atoms, 36 k-points, spin-polarised): 29 s (bands at 6 k-points) and 29 s (bands at 2 k-points) on 16 vCPUs (AMD EPYC)."]}}